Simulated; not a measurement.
{"formula": "CuAsO4", "space_group": "C2/m", "property": "point defect", "of": {"defect": "O vacancy", "site": ["O", "4i", 0.1514, 0, 0.586]}, "method": {"name": "HSE06 supercell at one k-point, with the atoms held where r²SCAN+rVV10 left them after a search in PBEsol, and corrected for its size", "program": "VASP 6.6.1, with our DFT code for the band gap and the permittivities, and pydefect 0.10.1 for the correction", "known_error": "Seven anion vacancies' levels were 0.5 eV from measured ones on average."}, "notes": ["The remaining notes are on the crystal's structure and ground state.", "In our tests on oxides and fluorides of Cu or Ag that is beyond divalent, the gap in r²SCAN+rVV10 was typically 45 to 65% narrower than HSE06's, which may itself be too wide."], "caution": "Some of these results are doubtful; see the notes after them.", "structure": {"cell": {"a": 9.242, "b": 2.711, "c": 5.917, "beta": 122.2}, "sites": [["Cu", "2a", 0, 0, 0], ["As", "2d", 0, 0.5, 0.5], ["O", "4i", 0.1514, 0, 0.586], ["O", "4i", 0.4394, 0, 0.1384]], "relaxed_in": "r²SCAN+rVV10", "starting_structure": "a calculated one from the Alexandria database"}, "values": {"stable_charges": null, "transition_levels": null}, "ground_state": {"method": "r²SCAN+rVV10", "program": "our DFT code", "energy_above_hull_meV_per_atom": 95, "magnetic_order": "none"}, "notes_on_the_results": {"notes": ["Charges from +2 to 0 were calculated, in a supercell of 72 atoms whose images lie 9.6 Å apart. There, at one mean-value k-point, away from Γ, VASP relaxed six defect structures with PBEsol, and then, with r²SCAN+rVV10, the best at each charge that the defect held. A relaxation stops, often at its first step in the second functional, once it is predicted to gain under 4 meV more in the first or 8 meV in the second, and that gain is counted. One that runs out of steps may have up to 50 meV left. The size correction (after Kumagai and Oba) uses a static permittivity of 4.5 to 18.0 by axis. Of two sites it is on the one that is lowest at a charge of +2, by 0.46 eV in PBEsol. Its other charges were started only there, and on another site its levels may differ.", "VASP then ran HSE06 on three of the defect's structures and on the perfect cell, with the atoms held. Those are the states that were stable in r²SCAN or might become so, and the hybrid hasn't tested any other charge. The valence-band top is the perfect cell's highest level, moved by r²SCAN's step from its k-point to the true top, and the gap of 2.1 eV is HSE06's by our DFT code.", "Its levels in HSE06 aren't settled, since not every run finished soundly.", "Counting from the valence-band top, the study from r²SCAN+rVV10's energies, in the same gap, has (+2/+1) at 1.01 eV; (+1/0) not settled. Not all of that study's levels are settled.", "These further numbers aren't settled. By HSE06's own states, at +2 and +1, (+2/+1) lies 0.66 eV above the valence-band top.", "The remaining notes are on the crystal's structure and ground state.", "Another structure of this formula, one built by analogy with a form of AuAsO₄, in space group C2/c, lies 16 meV per atom below the crystal."]}, "run_times": {"this_property": ["Our DFT code, r²SCAN single point, 2 runs (6 atoms): 6 s (144 k-points) and 8 s (675 k-points) on 4 vCPUs (AMD EPYC).", "Our DFT code, r²SCAN single point with band energies, 3 runs (6 atoms, 400 k-points): from 7 s (bands at 33 k-points) to 16 s (bands at 498 k-points) on 4 vCPUs (AMD EPYC), summing to 31 s.", "Our DFT code, HSE06 single point with band energies (6 atoms, 240 k-points, bands at 5 k-points): 69 s on 16 vCPUs (AMD EPYC).", "Our DFT code, r²SCAN single point with band energies (6 atoms, 288 k-points, bands at 4 k-points): 8 s on 4 vCPUs (AMD EPYC).", "Our DFT code, r²SCAN DFPT Γ-point phonons, permittivity and Born charges with their ground state (6 atoms, 400 k-points, further k-points of its own for the field's response): 18 s on 16 vCPUs (AMD EPYC).", "pydefect, finite-size charge corrections, 8 runs: 2 to 4 s each on 4 vCPUs, summing to 21 s.", "Its runs, timed or not, include those on the perfect crystal, and the semilocal search for the defect's structures."]}}